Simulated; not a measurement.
{"material": "GaSe-type Ga₂SSe (Se–Ga–Ga–S from the bottom) on PtSe₂, parallel", "series": ["One layer on PtSe₂, parallel, on a common lattice: the upper layer changes", "GaSe-type Ga₂SSe (Se–Ga–Ga–S from the bottom) on one layer, parallel, on a common lattice: the lower layer changes"], "method": "Plane-wave PAW DFT in VASP, with static nuclei and a dipole correction, for a free-standing stack. It's relaxed in r²SCAN+rVV10 at 480 eV and 12×12 k-points, and again in each of rev-vdW-DF2, optB86b-vdW and LDA, on that method's own lattice. The layers are strained to one lattice, at which their tensions cancel, so there is no moiré. HSE06-D3(BJ) gives single points on the r²SCAN+rVV10 structures, at 350 eV and 9×9 k-points. Levels are generalised Kohn–Sham ones, on the mesh and the lines of symmetry, or for HSE06 on its mesh and at the main method's edges and valleys. Spin–orbit coupling is left out unless it's named, and starts with spin were tried in r²SCAN+rVV10. Each layer's type of structure is assumed, and it may never have been made in that form. The whole upper layer is shifted along the cell's long diagonal, and at each shift only its mean place in the plane is held. Each stacking keeps its symmetry, which in the hollows is threefold. Barriers and stresses are read from a Fourier series through those energies and slopes. Real bilayers switch by moving their walls, so the barrier gives no coercive field. The FFT grids are set by hand, so that compared runs share them, and VASP warns wherever one is under its accurate size.", "definitions": "In the eclipsed stacking the facing anions lie over each other, and the hollow ones are a third and two thirds of the cell's long diagonal from it. A stacking's letters are its planes' sites from the bottom, with capitals for the anions and a space between layers. Two layers are parallel if the sites run the same way from the first plane of each to its second. The binding energy is against the layers alone on the same lattice, per area of one interface, and a spacing is between the facing planes of atoms. The potential's step is the electrostatic potential in the vacuum above less that below, and so is positive where the dipole points up. An electron's vacuum level is that much higher below than above. The polarisation is the dipole per area, which is ε₀ times the step. The moved electrons are those that cross the middle of a gap as the layers are put together.", "known_errors": ["Against measurements, r²SCAN+rVV10's mean absolute error, as a share of their mean, is 16% for the steps of BN's and four dichalcogenides' parallel stacks of 2 to 6 layers (chiefly Wang et al., arXiv:2108.07659, and Cao et al., arXiv:2407.20303; 14 values, mostly too low; 18% in changes between like cases, with 13 of 16 the right way; mark met); 2.8% for a BN bilayer's steps up to 1.7 GPa (arXiv:2609.30491; 5 values, mostly too high; 13% in changes between like cases, with 10 of 10 the right way; mark met); 6% for the splittings at K between the layers of WSe₂ (2 values; 36% in changes between like cases, with 1 of 1 the right way; mark met); 7% for bilayers' shear modes (10 values, mostly too low; 29% in changes between like cases, with 4 of 4 the right way; mark met); 6% for their breathing modes (7 values, mostly too low; 48% in changes between like cases, with 5 of 5 the right way; mark met); 51% for a shear wall's width in WS₂ (Weston et al., arXiv:1911.12664, who don't define it; 1 value, too high; mark missed); 0.3% for hexagonal layers' lattice constants, against their bulk crystals' (11 values, mostly too high; 2.2% in changes between like cases, with 53 of 53 the right way; mark met); 1.6% for the distances between layers' middles, against their bulk crystals' (13 values, mostly too high; 3.4% in changes between like cases, with 67 of 67 the right way; mark met). The marks are our own, and were set beforehand.", "Barriers and binding energies weren't checked against measurements. In an early sample of these bilayers, the bridge's energy differs from the RPA's by 6% (40 cases, and 30% at worst) in r²SCAN+rVV10, and by 77% (40 cases, mostly above, and 124% at worst) in HSE06-D3(BJ). Neither the RPA nor HSE06-D3(BJ) has its own spacings, on which that energy depends steeply.", "The LDA has no long-range dispersion. Its binding energies in an early sample of bilayers differ from r²SCAN+rVV10's by 34% (144 cases, mostly below, and 50% at worst).", "In an early sample, Quantum ESPRESSO differs from VASP by 7% (47 cases, mostly below, and at worst −9.9 against +1.9 mV) in the step, and 11% (56 cases, mostly below, and 18% at worst) in the bridge's energy. Each such percentage is the sum of the differences' sizes over the sum of the values'. A later case can differ by more than the sample's worst.", "A Janus layer's own step differs between the codes through Quantum ESPRESSO's potentials, which were made for PBE. In one MoSSe layer its step is 11% under VASP's with PseudoDojo's and 5% over with SG15's, while harder potentials move VASP's by under 2%.", "Band edges and gaps weren't checked against measurements. These methods' gaps, HSE06's included, are usually under a free layer's quasiparticle gap."], "layers_from_the_bottom": [{"layer": "PtSe₂", "structure": "octahedral (T)", "r²SCAN+rVV10": {"own_lattice_constant_A": 3.687, "strain_percent": -0.32, "size_of_its_own_step_V": 0.0}}, {"layer": "GaSe-type Ga₂SSe (Se–Ga–Ga–S from the bottom)", "structure": "of GaSe's type", "r²SCAN+rVV10": {"own_lattice_constant_A": 3.664, "strain_percent": 0.31, "size_of_its_own_step_V": 0.214}}], "symmetry": "The two hollow stackings aren't related by symmetry, so they can differ in energy, and their dipoles needn't be opposite.", "lattice_constant_A": {"r²SCAN+rVV10": 3.675, "rev-vdW-DF2": 3.702, "optB86b-vdW": 3.696, "LDA": 3.648}, "binding_energy_in_the_lower_hollow_meV_per_A2": {"r²SCAN+rVV10": 16.65, "LDA": 10.7}, "stackings": {"first hollow": {"sites": "AbC AbbA", "spacing_A": {"r²SCAN+rVV10": 3.203, "rev-vdW-DF2": 3.036, "optB86b-vdW": 3.05, "LDA": 2.876}, "potential's_step_mV": {"r²SCAN+rVV10": -37.2, "rev-vdW-DF2": -41.5, "optB86b-vdW": -50.3, "LDA": 40.8, "HSE06-D3(BJ)": -65.3}, "upward_force_left_on_the_upper_layer_eV_per_A_per_cell": {"HSE06-D3(BJ)": -0.118}, "electrons_moved_up_1e12_per_cm2": {"r²SCAN+rVV10": [-5.03]}, "shear_mode_of_rigid_layers_per_cm": {"r²SCAN+rVV10": 13.8, "optB86b-vdW": 15.7, "LDA": 18.2}, "breathing_mode_of_rigid_layers_per_cm": {"r²SCAN+rVV10": 23.3, "rev-vdW-DF2": 23.8, "optB86b-vdW": 23.8, "LDA": 23.9}, "gap_eV": {"r²SCAN+rVV10": 1.429, "rev-vdW-DF2": 1.136, "rev-vdW-DF2 with spin–orbit coupling": 1.042, "optB86b-vdW": 1.163, "LDA": 1.096, "HSE06": 1.864}, "valence_and_conduction_edges_against_the_vacuum_above_eV": {"r²SCAN+rVV10": [-5.815, -4.385], "rev-vdW-DF2": [-5.688, -4.551], "rev-vdW-DF2 with spin–orbit coupling": [-5.596, -4.554], "optB86b-vdW": [-5.659, -4.496], "LDA": [-5.505, -4.409], "HSE06": [-6.056, -4.192]}, "their_places": {"r²SCAN+rVV10": ["0.21 of the way from Γ to K, with 62% and 38% on the layers from the bottom", "0.48 of the way from Γ to M, with 96% and 4% on the layers from the bottom"], "rev-vdW-DF2 with spin–orbit coupling": ["0.25 of the way from Γ to K, with 71% and 29% on the layers from the bottom", "0.48 of the way from Γ to M, with 93% and 7% on the layers from the bottom"], "HSE06": ["0.21 of the way from Γ to K, with 61% and 39% on the layers from the bottom", "0.44 of the way from Γ to M, with 96% and 4% on the layers from the bottom"]}}, "second hollow": {"sites": "AbC BccB", "energy_over_the_first_hollow_meV_per_cell": {"r²SCAN+rVV10": -4.62, "LDA": 1.67, "HSE06-D3(BJ)": 5.27}, "spacing_A": {"r²SCAN+rVV10": 3.248, "rev-vdW-DF2": 3.152, "optB86b-vdW": 3.152, "LDA": 3.035}, "potential's_step_mV": {"r²SCAN+rVV10": -105.1, "rev-vdW-DF2": -129.3, "optB86b-vdW": -134.6, "LDA": -79.3, "HSE06-D3(BJ)": -128.8}, "upward_force_left_on_the_upper_layer_eV_per_A_per_cell": {"HSE06-D3(BJ)": -0.114}, "electrons_moved_up_1e12_per_cm2": {"r²SCAN+rVV10": [-3.19]}, "shear_mode_of_rigid_layers_per_cm": {"r²SCAN+rVV10": 13.5, "optB86b-vdW": 13.5, "LDA": 14.3}, "breathing_mode_of_rigid_layers_per_cm": {"r²SCAN+rVV10": 26.2, "rev-vdW-DF2": 26.8, "optB86b-vdW": 26.9, "LDA": 28.1}, "gap_eV": {"r²SCAN+rVV10": 1.417, "rev-vdW-DF2": 1.167, "rev-vdW-DF2 with spin–orbit coupling": 1.073, "optB86b-vdW": 1.191, "LDA": 1.112, "HSE06": 1.871}, "valence_and_conduction_edges_against_the_vacuum_above_eV": {"r²SCAN+rVV10": [-5.884, -4.467], "rev-vdW-DF2": [-5.809, -4.642], "rev-vdW-DF2 with spin–orbit coupling": [-5.717, -4.643], "optB86b-vdW": [-5.772, -4.581], "LDA": [-5.682, -4.57], "HSE06": [-6.124, -4.254]}, "their_places": {"r²SCAN+rVV10": ["0.21 of the way from Γ to K, with 60% and 40% on the layers from the bottom", "0.75 of the way from Γ to K, with 99% and 1% on the layers from the bottom"], "rev-vdW-DF2 with spin–orbit coupling": ["0.24 of the way from Γ to K, with 72% and 28% on the layers from the bottom", "0.44 of the way from Γ to M, with 94% and 6% on the layers from the bottom"], "HSE06": ["0.21 of the way from Γ to K, with 59% and 41% on the layers from the bottom", "0.44 of the way from Γ to M, with 96% and 4% on the layers from the bottom"]}}, "bridge": {"sites": "midway between the hollows", "energy_over_the_first_hollow_meV_per_cell": {"r²SCAN+rVV10": 12.01, "LDA": 18.46, "HSE06-D3(BJ)": 27.95}, "spacing_A": {"r²SCAN+rVV10": 3.341, "LDA": 3.123}, "potential's_step_mV": {"r²SCAN+rVV10": -86.6, "LDA": -49.0, "HSE06-D3(BJ)": -110.8}, "upward_force_left_on_the_upper_layer_eV_per_A_per_cell": {"HSE06-D3(BJ)": -0.111}}, "eclipsed": {"sites": "AbC CaaC", "energy_over_the_first_hollow_meV_per_cell": {"r²SCAN+rVV10": 67.6, "LDA": 67.88, "HSE06-D3(BJ)": 127.48}, "spacing_A": {"r²SCAN+rVV10": 3.876, "rev-vdW-DF2": 3.774, "optB86b-vdW": 3.766, "LDA": 3.732}, "potential's_step_mV": {"r²SCAN+rVV10": -148.9, "rev-vdW-DF2": -165.0, "optB86b-vdW": -167.9, "LDA": -131.8, "HSE06-D3(BJ)": -162.1}, "upward_force_left_on_the_upper_layer_eV_per_A_per_cell": {"HSE06-D3(BJ)": -0.095}}}, "sliding_between_the_hollows": {"change_in_the_step_from_the_first_to_the_second_mV": {"r²SCAN+rVV10": -67.8, "rev-vdW-DF2": -87.8, "optB86b-vdW": -84.4, "LDA": -120.1, "HSE06-D3(BJ)": -63.4}, "half_the_change_in_polarisation_pC_per_m": {"r²SCAN+rVV10": 0.3, "rev-vdW-DF2": 0.389, "optB86b-vdW": 0.374, "LDA": 0.532, "HSE06-D3(BJ)": 0.281}, "methods_agree_on_that_change's_sign": "yes", "methods_agree_on_the_lower_hollow": "no", "barrier_from_the_lower_hollow_meV_per_cell": {"r²SCAN+rVV10": 16.9, "LDA": 18.62}, "barrier_from_the_lower_hollow_meV_per_A2": {"r²SCAN+rVV10": 1.445, "LDA": 1.616}, "barrier_from_the_higher_hollow_meV_per_cell": {"r²SCAN+rVV10": 12.28, "LDA": 16.95}, "largest_shear_stress_out_of_the_lower_hollow_MPa": {"r²SCAN+rVV10": 303.0, "LDA": 432.0}}, "r²SCAN+rVV10_along_the_long_diagonal": {"shift_from_the_eclipsed_stacking_A": [0.0, 1.061, 2.122, 2.652, 3.183, 3.713, 4.244, 5.305], "energy_meV_per_cell": [67.6, 42.42, 0.0, 7.8, 12.01, 3.94, -4.62, 40.61], "spacing_A": [3.876, 3.607, 3.203, 3.28, 3.341, 3.3, 3.248, 3.6], "potential's_step_mV": [-148.9, -114.6, -37.2, -58.9, -86.6, -101.4, -105.1, -123.9]}, "r²SCAN+rVV10_structure_in_the_second_hollow": {"cell_A": [[3.1829, -1.8377, 0.0], [3.1829, 1.8377, 0.0], [0.0, 0.0, 25.0]], "fractional_positions": {"Se": "0.0000 0.0000 0.2879; 0.6667 0.6667 0.3946; 0.3333 0.3333 0.5245", "Pt": "0.3333 0.3333 0.3413", "Ga": "0.6667 0.6667 0.5724; 0.6667 0.6667 0.6699", "S": "0.3333 0.3333 0.7111"}}, "run_times": ["r²SCAN+rVV10 relaxation in VASP, 10 runs (3 to 4 atoms): 47 to 804 s each on 8 vCPUs (AMD EPYC, Intel Xeon).", "r²SCAN+rVV10 relaxation in VASP, 10 runs (4 to 7 atoms): 374 to 1,194 s each on 16 vCPUs (AMD EPYC, Intel Xeon).", "r²SCAN+rVV10 single point and bands in VASP, 2 runs (7 atoms): 343 to 441 s each on 32 vCPUs (AMD EPYC, Intel Xeon).", "r²SCAN+rVV10 single points in VASP, 2 runs (7 atoms): 781 to 1,206 s each on 16 vCPUs (AMD EPYC, Intel Xeon).", "rev-vdW-DF2 relaxation in VASP, 13 runs (3 to 7 atoms): 28 to 363 s each on 8 vCPUs (AMD EPYC, Intel Xeon).", "rev-vdW-DF2 relaxation in VASP, 5 runs (7 atoms): 219 to 440 s each on 16 vCPUs (AMD EPYC).", "rev-vdW-DF2 single point and bands in VASP, 2 runs (7 atoms): 226 to 335 s each on 16 vCPUs (AMD EPYC, Intel Xeon).", "rev-vdW-DF2 single point and bands with spin–orbit coupling in VASP, 2 runs (7 atoms): 771 to 793 s each on 32 vCPUs (AMD EPYC, Intel Xeon).", "rev-vdW-DF2 single points in VASP, 2 runs (7 atoms): 580 to 603 s each on 8 vCPUs (AMD EPYC, Intel Xeon).", "optB86b-vdW relaxation in VASP, 13 runs (3 to 7 atoms): 35 to 407 s each on 8 vCPUs (AMD EPYC, Intel Xeon).", "optB86b-vdW relaxation in VASP, 5 runs (7 atoms): 248 to 356 s each on 16 vCPUs (AMD EPYC, Intel Xeon).", "optB86b-vdW single point and bands in VASP, 2 runs (7 atoms): 145 to 185 s each on 16 vCPUs (AMD EPYC, Intel Xeon).", "optB86b-vdW single points in VASP, 2 runs (7 atoms): 411 to 623 s each on 8 vCPUs (AMD EPYC).", "LDA relaxation in VASP, 13 runs (3 to 7 atoms): 22 to 464 s each on 8 vCPUs (AMD EPYC, Intel Xeon).", "LDA relaxation in VASP, 5 runs (7 atoms): 282 to 514 s each on 16 vCPUs (AMD EPYC, Intel Xeon).", "LDA single point and bands in VASP, 2 runs (7 atoms): 150 to 170 s each on 16 vCPUs (AMD EPYC, Intel Xeon).", "LDA single points in VASP, 2 runs (7 atoms): 441 to 511 s each on 8 vCPUs (AMD EPYC).", "HSE06-D3(BJ) single point in VASP, 4 runs (7 atoms): 999 to 2,252 s each on 32 vCPUs (AMD EPYC).", "r²SCAN+rVV10 single points with spin in VASP, 2 runs (7 atoms): 367 to 548 s each on 16 vCPUs (Intel Xeon).", "r²SCAN+rVV10 single points of the layers, together and alone, in VASP, 2 runs (7 atoms): 348 to 353 s each on 16 vCPUs (Intel Xeon).", "r²SCAN+rVV10 relaxation in VASP (7 atoms): 559 s on 32 vCPUs (AMD EPYC)."]}